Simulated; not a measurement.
{"formula": "MgInGa4", "space_group": "F-43m", "property": "relaxed structure and formation energy", "method": {"name": "r²SCAN", "program": "dft", "known_error": "On alloys and other crystals with few anions or none in our tests, it missed measured formation enthalpies by 0.05 eV per atom and volumes by 1.5% on average. Its competing phases and elements may have used any of our builds. Put on one zero, their energies agreed within 0.13 meV per atom in nine of ten, but about one magnetic run in fifty ended in another state."}, "notes": ["A learned potential took the relaxation's first steps, and DFT finished it. No distortion of lower symmetry was looked for, except any that an order of spins or orbitals brings, so the crystal may be unstable against one.", "The hull is built from a list of measured and predicted phases of these elements, in the same method. Most of those were relaxed by a learned potential and then loosely by DFT, which in a few left the potential's cell as it was.", "The states at the Fermi level are averaged over about 0.1 eV.", "The formation energy is relative to hcp Mg, tetragonal In and α-Ga.", "Our list of phases has no other structure of this formula, so none was compared."], "structure": {"cell": {"a": 7.793}, "sites": [["Mg", "4a", 0, 0, 0], ["In", "4c", 0.25, 0.25, 0.25], ["Ga", "16e", 0.6252, 0.6252, 0.6252]], "relaxed_in": "r²SCAN", "before_relaxation": {"source": "a calculated one from the Alexandria database", "space_group": "F-43m", "cell": {"a": 7.953}, "sites": [["Mg", "4a", 0, 0, 0], ["In", "4c", 0.25, 0.25, 0.25], ["Ga", "16e", 0.6259, 0.6259, 0.6259]]}}, "values": {"formation_energy_eV_per_atom": 0.064, "energy_above_hull_meV_per_atom": 144, "cohesive_energy_eV_per_atom": 2.51, "band_gap_eV": 0.0, "states_at_fermi_level_per_eV_per_atom": 0.44, "unenhanced_sommerfeld_coefficient_mJ_per_K2_per_mol_of_atoms": 1.03, "density_g_per_cm3": 5.87, "volume_Å3_per_atom": 19.72, "magnetic_order": "none", "dimensions_of_bonding": 3, "is_polar": false, "nearest_neighbours_Å": {"Ga–Ga": 2.75, "In–Ga": 3.23, "Mg–Ga": 3.23}, "neighbours": {"Mg": "12 Ga at 3.23 Å and 4 In at 3.37 Å", "In": "12 Ga at 3.23 Å and 4 Mg at 3.37 Å", "Ga": "6 Ga (3 at 2.75 and 3 at 2.76 Å), 3 Mg at 3.23 Å and 3 In at 3.23 Å [icosahedron]"}, "lowest_mixture_of_other_formulas": [{"formula": "Mg2Ga5", "space_group": "I4/mmm", "share_of_atoms": 0.583, "formation_energy_eV_per_atom": -0.137, "structure_is_from": "the Materials Project"}, {"formula": "Ga", "share_of_atoms": 0.25}, {"formula": "In", "share_of_atoms": 0.167}], "energy_above_that_mixture_meV_per_atom": 144}, "notes_on_the_results": {"notes": ["No moments survive from a start with parallel spins."]}, "run_times": {"relaxation_and_ground_state": ["The learned potential PET-MAD, first guess at the structure, which DFT may not use (6 atoms): 15 s on 4 vCPUs (AMD EPYC).", "r²SCAN single point, 3 runs (6 atoms): from 6 s (7×7×7 k-mesh, light settings) to 12 s (4×4×4 k-mesh, spin-polarised) on 4 vCPUs (Intel Xeon), summing to 28 s.", "r²SCAN relaxation, 2 runs (6 atoms, 4 steps): 14 s (7×7×7 k-mesh) and 18 s (9×9×9 k-mesh) on 4 vCPUs (Intel Xeon).", "r²SCAN single point with band energies (6 atoms, 7×7×7 k-mesh, bands at 72 k-points): 19 s on 4 vCPUs (Intel Xeon).", "Together these used 6.3 vCPU-minutes."]}}